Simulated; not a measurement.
{"material": "amorphous Cu₆₄P₂₃Ti₁₃", "nominal_atomic_percent": {"Cu": 64.0, "P": 23.0, "Ti": 13.0}, "how_its_cells_were_made": "The learned potential PET-MAD-S 1.6 cooled 6 melts of about 100 atoms (starting temperature 1600 to 2000 K) at 17 to 22 K/ps, with its pressure corrected to DFT's, to 45% of their starting temperature, and then to 300 K in a few ps. VASP, in r²SCAN at one k-point, without spin, then relaxed each glass's atoms and volume at 0 K. So fast a quench leaves more disorder than a real glass has, and the composition may really crystallise or unmix.", "caution": "Some of these results are doubtful; see the notes after them.", "cells": 6, "density": {"method": "The volume that VASP's r²SCAN gave after the learned potential's quench.", "known_error": "Against 31 measured amorphous metals it was 3% high on average, and its root-mean-square error in a change was 9%.", "g_per_cm3": 6.89}, "resistivity": {"method": "Calculated by the Kubo–Greenwood formula, in r²SCAN without spin, by our plane-wave PAW DFT code, at 500 eV on a shifted 3×3×3 mesh. The formula's delta function is broadened to a half-width of 0.1 eV at 1/e of its height. The cells' conductivities are averaged over the axes and then over the cells. The structure is VASP's relaxed one, with no thermal motion, so the temperature enters only by the Fermi function. Spin–orbit coupling, localisation beyond the cell, and a real sample's impurities, voids and surfaces are left out.", "known_error": "It narrowly missed our bar on 93 measured amorphous metals with under 40% of Mn, Fe and Co. It was about 10% low on average, and the root-mean-square error of the logarithm was 26% (32% among films), against 53% for one constant. By a split made afterwards, the 71 that are based on transition metals give 21% against 28%, with 83% of clearly different pairs in the right order, where our bar is 85%. All ten that measure over 300 µΩ cm came out at 0.4 to 0.7 of that. Only one of the 93 held nitrogen, and none was a boride or phosphide of an early transition metal.", "numerical_tests": "In tests on other cells, a 4×4×4 mesh moved seven resistivities by −2 to +7%. In PBEsol, 200 atoms moved three glasses' by about 1%, and raised a better conductor's by 19%. Our own sum on VASP's matrix elements agreed within 3% in three cells, in r²SCAN and PBEsol.", "cautions": ["Some of these results are doubtful; see the notes after them."], "at_300_k_microohm_cm": 211.0, "its_standard_error_over_the_cells": 7.0, "by_cell_microohm_cm": {"1": 239.0, "2": 209.0, "3": 211.0, "4": 205.0, "5": 189.0, "6": 219.0}, "at_other_broadenings_microohm_cm": {"0.05 eV": 241.0, "0.2 eV": 202.0, "0.4 eV": 196.0}, "notes_on_the_results": {"cautions": ["In cell 3, the program found no broadening at which the conductivity is level at 300 K.", "The ten checked alloys that were calculated at over 200 µΩ cm came out at 0.5 to 1.4 of their measured values, and mostly too low."]}}, "thermal_conductivity": {"method": "The electrons' part is from the same Kubo–Greenwood sums, in r²SCAN without spin, by our plane-wave PAW DFT code. The vibrations' part is by the harmonic theory of Allen and Feldman, in r²SCAN without spin, by our plane-wave PAW DFT code. That relaxed the atoms of cells 1 and 2 again, and found the force constants by perturbation theory, at 500 eV and Γ with the levels smeared by 0.2 eV. They were interpolated to 4×4×4 wavevectors, and the theory's delta function was given a standard deviation of 0.56 to 0.58 meV. The structure is frozen at every temperature. Anharmonicity and the long free paths of sound waves are left out.", "known_error": "It failed our check on 17 totals from laboratories, with a root-mean-square error of the logarithm of 44%, against 42% for a guess from one resistivity for all. Without one paper's three Fe–Sn films, whose values are indirect, those are 27 and 39%. By a split made afterwards, the seven non-magnetic ones, all bulk glasses of Zr or Pd, give 9 and 15%, but are too few to judge by. The electrons' part has the resistivity's error. In five non-magnetic glasses the vibrations' part was 0.4 to 0.8 of what the measured total leaves after the Wiedemann–Franz law. Only room temperature was compared.", "total_at_300_k_w_per_m_k": 4.1, "electrons_part_at_300_k_w_per_m_k": 3.51, "their_lorenz_number_v2_per_k2": 2.46e-08, "vibrations_part_at_300_k_w_per_m_k": 0.59, "total_by_temperature_w_per_m_k": {"100 K": 1.61, "150 K": 2.28, "200 K": 2.9, "250 K": 3.51, "300 K": 4.1, "400 K": 5.27, "500 K": 6.41, "600 K": 7.55}}, "thermopower": {"method": "The same Kubo–Greenwood sums, in r²SCAN without spin, by our plane-wave PAW DFT code.", "known_error": "It isn't converged in the mesh or the broadening, and halving or doubling that flipped its sign in about a third of 270 alloys. In three papers' nine glasses, eight of them based on Ca or Ga, its sign was right, and its root-mean-square error was 4 µV/K, against 6 for guessing zero. It didn't follow their changes with composition.", "at_300_k_microvolt_per_k": -2.3, "its_standard_error_over_the_cells": 3.0, "at_other_broadenings_microvolt_per_k": {"0.05 eV": -4.0, "0.2 eV": -1.7}}, "density_of_states": {"method": "Our sums over the same levels, in r²SCAN without spin, by our plane-wave PAW DFT code, each broadened by exp(−x²/s²) with s = 0.15 eV, and counting both spins.", "known_error": "It wasn't checked against measurements. A measured Sommerfeld coefficient is larger than the bare one, by the electrons' coupling to vibrations and spins.", "at_the_fermi_level_per_ev_and_atom": 0.35, "bare_sommerfeld_coefficient_mj_per_k2_and_mole_of_atoms": 0.83, "by_depth_below_the_fermi_level_per_ev_and_atom": {"0.5 eV": 0.37, "1 eV": 0.43, "1.5 eV": 0.62, "2 eV": 1.36, "2.5 eV": 2.15, "3 eV": 2.32, "3.5 eV": 2.26, "4 eV": 2.19, "4.5 eV": 1.56, "5 eV": 0.89, "5.5 eV": 0.63, "6 eV": 0.45, "6.5 eV": 0.38, "7 eV": 0.32, "7.5 eV": 0.23, "8 eV": 0.13}}, "thermodynamics": {"method": "Our harmonic sums over the modes of cells 1 and 2, in r²SCAN without spin, by our plane-wave PAW DFT code, at constant volume and with no part for electrons or spins.", "known_error": "They weren't checked against measurements. They leave out anharmonicity, expansion, the glass transition and the configurational entropy.", "heat_capacity_j_per_g_k": {"100 K": 0.269, "150 K": 0.348, "200 K": 0.389, "250 K": 0.412, "300 K": 0.426, "400 K": 0.441, "500 K": 0.448, "600 K": 0.452}, "vibrational_entropy_at_300_k_j_per_k_and_mole_of_atoms": 32.2, "zero_point_energy_mev_per_atom": 35.0}, "notes_on_the_results": {"caution": ["Some or all of this alloy's cells have partly unmixed, into domains about as wide as a cell. So the values can depend on the cell's size, and needn't be a uniform glass's."]}, "run_times": ["r²SCAN ground state and Kubo–Greenwood sums in our DFT code, 6 runs (99 to 101 atoms): 199 to 247 s each on 16 vCPUs (AMD EPYC).", "r²SCAN relaxation, perturbation theory and Allen–Feldman sums in our DFT code, 2 runs (99 to 101 atoms): 702 to 715 s each on 16 vCPUs (AMD EPYC)."]}